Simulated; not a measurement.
{"formula": "Rb2SrP2O7", "space_group": "C2/c", "property": "lattice thermal conductivity", "of": {"temperature_K": 600}, "method": {"name": "the phonons' Boltzmann equation with three-phonon, four-phonon and isotope scattering, and wave-like tunnelling between branches, on forces from r²SCAN", "program": "The DFT code, phono3py 4.13 and FourPhonon 1.3, with our own scripts for the force constants", "known_error": "In our tests near 300 K, some in PBEsol, crystals that were too anharmonic for this method or had imaginary modes came out at 0.3 to 4 times the measured value."}, "notes": ["An element's sites are numbered in the order in which the structure lists them.", "Wavevectors q are in the reciprocal axes of the conventional cell.", "The remaining notes are on the crystal's structure and ground state.", "The gap in r²SCAN is typically 20 to 30% too narrow, by our tests."], "caution": "Some of these results are doubtful; see the notes after them.", "values": {"conductivity_W_per_m_K": null}, "structure": {"cell": {"a": 10.293, "b": 5.884, "c": 13.477, "beta": 107.02}, "sites": [["Rb", "8f", 0.149, 0.2182, 0.6664], ["Sr", "4c", 0.25, 0.25, 0], ["P", "8f", 0.0268, 0.2743, 0.3648], ["O", "4e", 0, 0.1575, 0.25], ["O", "8f", 0.1007, 0.5023, 0.8643], ["O", "8f", 0.115, 0.3058, 0.1234], ["O", "8f", 0.1103, 0.0943, 0.4357]], "relaxed_in": "r²SCAN", "starting_structure": "a measured one from the Crystallography Open Database"}, "ground_state": {"method": "r²SCAN", "program": "dft", "energy_above_hull_meV_per_atom": 0, "magnetic_order": "none"}, "notes_on_the_results": {"notes": ["The conductivity isn't settled, since the calculation gives its phonons a mean width of 21.1% of their frequencies, counting none as over 100%, which is too wide for the method, whose limit is 8%. That width may be the method's error, since the crystal has stiff bonds, with phonons up to 1202 cm⁻¹, and where such bonds swing, as in a molecular ion, this method can overstate four-phonon scattering. Without four-phonon scattering, whose calculated rates are unsure once they are so high, the mean width would be 6.4%. The fitted force constants give no imaginary phonon.", "The solution itself came to 0.62 W/(m K), as a mean over directions. That and the figures below may be far off, and count as no values. In our tests, crystals that were too anharmonic mostly came out at 0.4 to 0.9 times their measured conductivities, but CuI at 4 times. The force constants were fitted to the forces in 70 randomly displaced supercells, with Born charges found by perturbation theory with r²SCAN.", "By direction, the solution came to 0.62 W/(m K) along a, 0.60 along b and 0.64 along c, and its principal values are 0.59, 0.60 and 0.66. The lowest lies 29° from the normal to b and c.", "The heat capacity is 2.26 MJ/(m³ K). In displacements as large as classical thermal motion's, the cubic forces are 20% of the harmonic ones. The strongest bonds set that figure, which says little of a loosely held atom. Over all the modes, most of which carry little heat, the phonons' widths are on average 21.1% of their frequencies, and would be 6.4% without four-phonon scattering. Four-phonon collisions make 58% of the scattering of those that carry the heat.", "Half of the heat is carried by phonons below 95 cm⁻¹, and nine tenths below 559, in a spectrum that reaches 1202 and whose widest gap runs from 715 to 870. Half is carried by free paths of over 0.64 nm, in modes that hold 2.8% of the heat capacity. Half is carried by phonons that are faster than 1.6 km/s, and half by those that live longer than 0.45 ps. These medians follow whichever modes still carry the heat, so more scattering can raise them.", "By frequency, in steps of 100 cm⁻¹ from zero, the shares of the heat are 51, 14, 4, 2, 1, 19, 0, 1, 1 and 3%, with 5% above 1000. By branch, counted from the lowest at each wavevector, the first 6 carry 11, 13, 7, 3, 4 and 1%, and the other 66 together 61%.", "These are the 8 modes with the largest shares of the heat on this mesh of 270 wavevectors, each with its number of equivalent wavevectors, its frequency, speed and lifetime, and their joint share: branch 2 at q = (0, 1/9, 0), ×2, 18 cm⁻¹, 2.6 km/s, 4.5 ps, 2.7%; branch 3 at q = (1/5, 0, 0), ×2, 31 cm⁻¹, 4.5 km/s, 1.3 ps, 2.6%; branch 2 at q = (1/5, 1/9, 0), ×4, 26 cm⁻¹, 3.0 km/s, 1.7 ps, 2.5%; branch 51 at q = (1/5, 1/9, −1/3), ×4, 536 cm⁻¹, 4.1 km/s, 0.83 ps, 1.6%; branch 2 at q = (1/5, 0, −1/3), ×2, 22 cm⁻¹, 2.6 km/s, 1.9 ps, 1.6%; branch 1 at q = (1/5, 0, 0), ×2, 16 cm⁻¹, 2.6 km/s, 2.4 ps, 1.5%; branch 1 at q = (0, 1/9, 0), ×2, 14 cm⁻¹, 2.1 km/s, 3.7 ps, 1.4%; branch 5 at q = (1/5, 1/9, −1/3), ×4, 48 cm⁻¹, 2.5 km/s, 1.2 ps, 1.4%. The modes nearest Γ also stand for the longer waves that the mesh misses, so their shares, and those of the lowest frequencies, depend on the mesh. The four-phonon rates are sampled at random, so the lifetime and share of a mode that is scattered mostly that way can be far off.", "It would be 48% higher without four-phonon scattering, the same with one isotope of each element, and the same by relaxation times, which treat every collision as resisting the flow. Tunnelling between modes gives 78% of it, or 0.48 W/(m K), which is left out of the shares of the heat above. In grains of 100 nm, whose walls scatter every phonon, it is 0.61 W/(m K), or 98% as much. That includes 0.48 W/(m K) of tunnelling, which was calculated again with the walls' scattering added to the modes' widths. Of the heat in those grains, tunnelling aside, half is carried below 99 cm⁻¹ and nine tenths below 560, and the lowest three branches carry 30%. With tunnelling, the conductivity within such a grain is 0.62 W/(m K) along a, 0.60 along b and 0.64 along c. Tunnelling isn't calculated again for the mean values without four-phonon scattering and with one isotope of each element, but is held at 0.48 W/(m K).", "By the fitted force constants, the lowest optical mode at Γ is 42 cm⁻¹, moving the atoms mostly along b, with 37% of its kinetic energy on O (21% on O4), 28% on Rb, 23% on Sr and 12% on P; and the lowest mode of the waves that double the cell, at the zone-boundary point q = (1, 0, 0), is 26 cm⁻¹, with 54% of its kinetic energy on O (21% on O1 and 20% on O4), 20% on Rb and 17% on Sr. Under 40 cm⁻¹ the fit can be off by tens of cm⁻¹, and can hide a weak instability. A mode can be low because its atoms are heavy, so these shares needn't show which atom is held most loosely.", "At 600 K its phonons are strongly damped. Heat then also shifts their frequencies, which is left out, and can change the value by a third or more. The widths and the four-phonon share may be too high, and the conductivity too low, since the crystal has stiff bonds, with phonons up to 1202 cm⁻¹, and where such bonds swing, as in a molecular ion, this method can overstate four-phonon scattering.", "A separate calculation of its harmonic spectrum, by frozen waves, found no imaginary mode at its own wavevectors."]}, "run_times": {"this_property": ["Drawing of randomly displaced supercells: 2 s on 4 vCPUs (AMD EPYC).", "r²SCAN single point, 72 runs: from 7 s (96 atoms, 2 k-points) to 29 s (120 atoms, 6 k-points) on 16 vCPUs (AMD EPYC), summing to 16 min.", "r²SCAN single point, 2 runs (72 atoms, 2 k-points): 17 to 18 s each on 4 vCPUs (AMD EPYC).", "r²SCAN DFPT permittivity and Born charges with their ground state (24 atoms, 30 k-points, further k-points of its own for the field's response): 19 s on 16 vCPUs (AMD EPYC).", "phono3py and FourPhonon, phonon Boltzmann transport with three-phonon scattering and randomly sampled four-phonon processes, after a fit of force constants to given forces (24 atoms, 270 three-phonon q-points): 6.2 min on 16 vCPUs (Intel Xeon).", "Together these used 6.0 vCPU-hours."]}}